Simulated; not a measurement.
{"fragment": "Ru(C2H5)F4", "formula": "RuC2H5F4", "face": "RuAl(110)", "about": "Part of a network of reactions for the thermal atomic layer deposition of RuAl on itself. The slab was cut from the crystal at rev-vdW-DF2's lattice (a = 2.993 Å), and is 6.3 Å thick, with its lowest 50% of atoms held and Al and Ru outermost. In rev-vdW-DF2 its surface energy is 42% above that of the lowest face that was tried, (100), at chemical potentials midway between those of the film's equilibria with its two neighbouring solids. In rev-vdW-DF2's tests of this slab with Cl, CO and an adatom, a finer k-mesh than the energies' moved an energy of adsorption by up to 0.007 eV (0.4%), a wider cell (where the site was the same) by 0.01 eV (0.6%), and more held layers by 0.05 eV (2.7%), where the percentages are of those energies' mean size. The clean slab has no moment in rev-vdW-DF2, but r²SCAN+rVV10 has a magnetic state that is 1 meV an atom lower, which isn't used.", "method": "Plane-wave PAW DFT. rev-vdW-DF2 made the structures and vibrations, from starts that learned potentials proposed, and r²SCAN+rVV10, optB88-vdW and RPBE are single points on those structures. optB88-vdW is close kin to rev-vdW-DF2, so their agreement shows little, and RPBE has no dispersion, so it binds large fragments too weakly. A star marks what is adsorbed. Each fragment is alone in its cell on a clean face, where a film that grows is crowded and rough. Energies are electronic, with no zero-point energy unless they say so. The slab is Al32Ru32, with its lowest 32 atoms held, in a cell of 1.01 nm² by 25 Å, with a dipole correction. Its k-mesh is 2×2 shifted for structures and 3×3 for energies, which are extrapolated from a Gaussian smearing of 0.2 eV. Each energy had a search for lower electronic states. rev-vdW-DF2's also tested for a magnet, and the other methods have spin only where it found one. Free molecules and solids were relaxed in rev-vdW-DF2 too, in cells and meshes of their own, and each method has one cutoff for them and the slab. Atoms count as bonded within 1.22 times the sum of their covalent radii plus 0.1 Å, and hollows of different stacking aren't told apart. Wavenumbers are with the slab held still, so by the reduced mass the stretch of a bond to one of its atoms is too low, by up to about half where that atom is much the lighter.", "search": "The learned potential PET-MAD relaxed 112 starts, which were made by docking it at random sites. It then tried 96 changes to the lowest. Another learned potential relaxed 144 more starts. DFT relaxed 5 of the proposed structures.", "known_errors": ["Against 9 binding energies of H, O and small molecules on Ru, Rh and Ir, derived from measurements, the mean absolute error was 0.33 eV (29% of the mean size) in rev-vdW-DF2, 0.49 (43%) in r²SCAN+rVV10, 0.33 (29%) in optB88-vdW and 0.29 (25%) in RPBE. In rev-vdW-DF2, all of them were too strong. RPBE's error is mostly that of NH₃ and two alkanes, which it binds too weakly or not at all. In rev-vdW-DF2, 7 differences between them of over 0.2 eV (0.61 on average) were 25% off, and 100% had the right sign. So rev-vdW-DF2 missed our pass mark (0.2 eV and 25%, with differences under 50% off and 85% right in sign). Trends between faces are barely tested. No measured case had a halogen, a precursor or a large ligand, or was on Mo or a compound.", "In all 26 whole reactions that were checked against tabulated enthalpies (of metal halides, carbonyls and RuO₄), all four methods put the way from the gaseous precursor to the film too far uphill, by a mean 1.6 to 1.9 eV a molecule (47% to 57% of the mean size). Their spread doesn't show this error, and how it's shared among the steps is unknown.", "A random 75 early fragments were searched again, about three times as hard and from another seed. In rev-vdW-DF2 that found a state over 0.1 eV lower (3% of a mean formation energy) in 6 of them, by at most 0.8 eV. The larger ones among them had had about 50 to 65 starts on PET-MAD, where later ones have 112."], "first_starts_that_became_something_else_on_PET-MAD": {"Ru(C2H5)F3* + F*": 43, "Ru(CH3CH)F3* + F* + H*": 9, "Ru(C2H5)F2* + 2 F*": 2, "Ru(C2H5)F* + 3 F*": 1, "others": 1}, "formation_energy_eV": {"reaction": "Ru(solid) + 2 CH4(g) + 4 HF(g) → Ru(C2H5)F4* + 3.5 H2(g)", "rev-vdW-DF2": 0.03, "r²SCAN+rVV10": -0.35, "optB88-vdW": -0.59, "RPBE": 1.76, "range": "2.35 eV, 344% of their mean size (0.62 eV without RPBE)", "signs": "differ, but only by RPBE's"}, "in_rev-vdW-DF2": {"bonded": "Ru to 2 Al and 1 Ru; F to 1 Al (×4)", "bonds_to_the_slab_Å": {"Ru1–Ru(s)": [2.4], "Ru1–Al(s)": [3.1, 3.1], "F9–Al(s)": [1.82], "F10–Al(s)": [1.87], "F11–Al(s)": [1.88], "F12–Al(s)": [1.83]}, "own_bonds_Å": {"Ru1–C2": 2.08, "C2–C5": 1.51, "Ru1–F9": 2.16, "Ru1–F10": 2.08, "Ru1–F11": 2.07, "Ru1–F12": 2.15}, "bader_charge_e": -2.13, "bader_charges_e": {"Ru1": 1.07, "C2": -0.1, "C5": 0.01, "F9": -0.81, "F10": -0.8, "F11": -0.8, "F12": -0.81}, "work_function_eV": {"clean": 4.91, "with_it": 4.64}, "d_band_centre_of_the_bonded_atoms_when_clean_eV": -0.83, "largest_move_of_a_slab_atom_Å": 0.32, "poses_and_their_eV_above_it_on_the_structures_mesh": [["Ru to 2 Al and 1 Ru; F to 1 Al (×4)", 0.0], ["Ru to 2 Al and 2 Ru; F to 1 Ru (×2); F to 1 Al (×2)", 0.32]], "structure_Å": "Ru1 0.00 0.00 2.04; C2 -0.46 -0.75 3.94; H3 0.44 -1.33 4.20; H4 -1.34 -1.39 3.86; C5 -0.64 0.50 4.76; H6 -1.57 1.03 4.50; H7 -0.70 0.23 5.83; H8 0.20 1.20 4.67; F9 0.52 -2.10 1.94; F10 -0.51 2.01 2.04; F11 2.07 0.14 2.07; F12 -2.14 -0.16 1.97; Al(s) 2.54 -0.13 0.28; Al(s) -0.95 2.35 0.25; Ru(s) -0.17 -0.26 -0.33; Al(s) 0.77 -2.70 0.25; Al(s) -2.79 -0.18 0.26"}, "doubts": ["Some of these results are doubtful; see the notes after them."], "notes_on_the_results": {"doubts": ["In DFT 1 of its 5 starts didn't stay whole, and the lowest of those became Ru(C2H5)F3* + F*, so this minimum may be a high and short-lived one, whose energy is no guide to how strongly the face binds it."]}, "run_times": ["a search for a fragment's poses with the learned potential PET-MAD (76 atoms): 549 s on 16 vCPUs (AMD EPYC).", "relaxations with a learned potential, and not DFT (76 atoms): 21 s on one shared H100.", "rev-vdW-DF2 relaxation of a slab, 6 runs (64 to 76 atoms): 22 to 412 s each on 16 vCPUs (AMD EPYC, Intel Xeon).", "rev-vdW-DF2 single point on a slab, with a search for lower electronic states, 3 runs (64 to 76 atoms): 15 to 615 s each on 16 vCPUs (AMD EPYC, Intel Xeon).", "r²SCAN+rVV10 single point on a slab, with a search for lower electronic states, 2 runs (64 to 76 atoms): 185 to 202 s each on 16 vCPUs (AMD EPYC, Intel Xeon).", "optB88-vdW single point on a slab, with a search for lower electronic states, 2 runs (64 to 76 atoms): 29 to 42 s each on 16 vCPUs (AMD EPYC).", "RPBE single point on a slab, with a search for lower electronic states, 2 runs (64 to 76 atoms): 24 to 84 s each on 16 vCPUs (AMD EPYC, Intel Xeon).", "rev-vdW-DF2 force constants of an adsorbate by finite differences in the DFT code, 2 runs (76 atoms): 671 to 1,933 s each on 16 vCPUs (Intel Xeon)."]}